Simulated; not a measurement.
{"formula": "CsBaB3O6", "space_group": "P321", "property": "spin–orbit splittings at the band edges", "method": {"name": "r²SCAN with spin–orbit coupling", "program": "dft", "known_error": "In our tests on 11 semiconductors with no atom heavier than tellurium, r²SCAN's split-off energies were typically 5% under the measured ones (in Carrier and Wei, arXiv:cond-mat/0403409), while its gaps are usually too narrow, and its spin splittings have had only one test against measurement (Sakano et al., arXiv:1205.3005)."}, "notes": ["The bands, and so the gap, were made self-consistent with spin–orbit coupling, with no atom moved.", "The remaining notes are on the crystal's structure and ground state.", "The gap in r²SCAN is typically 20 to 30% too narrow, by our tests."], "values": {"r²SCAN_gap_without_the_coupling_eV": 4.54, "r²SCAN_gap_with_the_coupling_eV": 4.54, "valence_top_at": "Γ", "conduction_bottom_at": "Γ", "valence_spin_splitting_meV": 0, "valence_spin_splitting_coefficient_α_eV_Å": "under 0.05", "conduction_spin_splitting_meV": 0, "conduction_spin_splitting_coefficient_α_eV_Å": "under 0.05"}, "structure": {"cell": {"a": 12.556, "c": 7.495}, "sites": [["Cs", "3e", 0.3034, 0, 0], ["Cs", "3e", 0.635, 0, 0], ["Ba", "3f", 0.2962, 0, 0.5], ["Ba", "3f", 0.6311, 0, 0.5], ["B", "6g", 0.0417, 0.9124, 0.7143], ["B", "6g", 0.2048, 0.5791, 0.7112], ["B", "6g", 0.2666, 0.5353, 0.2902], ["O", "6g", 0.0407, 0.1245, 0.2817], ["O", "6g", 0.0853, 0.5009, 0.7041], ["O", "6g", 0.0854, 0.8367, 0.7043], ["O", "6g", 0.208, 0.414, 0.2978], ["O", "6g", 0.2061, 0.6038, 0.2867], ["O", "6g", 0.2487, 0.7066, 0.7145]], "relaxed_in": "r²SCAN", "starting_structure": "a calculated one from the Materials Project"}, "ground_state": {"method": "r²SCAN", "program": "dft", "energy_above_hull_meV_per_atom": 3, "magnetic_order": "none"}, "notes_on_the_results": {"notes": ["Without the coupling, the valence edge at Γ has three levels within 78 meV. With it, the second pair of levels there lies 35 meV lower than the first, and the third 79 meV lower. The closest fit to one threefold level has a split-off energy of 14 meV. That doesn't count as a value, since unrelated levels can fit so small an energy by chance.", "Without the coupling, the conduction edge isn't a threefold level that lies clear of the other bands, so it gets no split-off energy.", "Spins at the valence edge: the band's two branches lie within 1 meV of each other. Near Γ they have no splitting that is linear in k, or one with a coefficient under 0.05 eV Å. The fit gives about 0.017, which is too small to be resolved here.", "Spins at the conduction edge: the band's two branches lie within 1 meV of each other. Near Γ they have no splitting that is linear in k, or one with a coefficient under 0.05 eV Å."]}, "run_times": {"this_property": ["r²SCAN+SOC single point with band energies (66 atoms, 9 k-points, with a search for the band edges over many further k-points): 5.0 min on 16 vCPUs (AMD EPYC)."]}}